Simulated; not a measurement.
{"formula": "ZnInGaO4", "space_group": "R3m", "property": "point defect", "of": {"defect": "Co on Ga's site"}, "method": {"name": "HSE06 supercell at one k-point, with the atoms relaxed from where r²SCAN left them after a search in PBEsol, and corrected for its size", "program": "VASP 6.6.1, with our DFT code for the band gap and the permittivities, and pydefect 0.10.1 for the correction", "known_error": "Twelve levels of V to Ni in five semiconductors, none an oxide or halide, lay 0.2 eV too near the valence band on average and up to 0.75; those tests had no relaxation in the hybrid. This method failed a later check on 3d metals on a host atom's site, though it would have passed without the cases in Ge. It missed 10 of 29 measured levels, and we allowed at most a fifth. With each missed one put at a band edge, it was off by 22% of the gap on average, and a guess of mid-gap by 22%. That leaves out 16 more, which it hadn't settled or hadn't been run for. Of the 14 in hosts other than Ge it missed 1, and was off by 9%, against that guess's 22%."}, "notes": ["Charges from +4 to −2 were calculated, in a supercell of 63 atoms whose images lie 9.9 Å apart. There, at one mean-value k-point, away from Γ, VASP relaxed 41 defect structures with PBEsol, and then, with r²SCAN, the best at each charge that the defect held. A relaxation stops, often at its first step in the second functional, once it is predicted to gain under 4 meV more in the first or 8 meV in the second, and that gain is counted. One that runs out of steps may have up to 50 meV left. The size correction (after Kumagai and Oba) uses a static permittivity of 9.4 to 13.0 by axis.", "An electron that might trap itself beside it wasn't sought.", "The remaining notes are on the crystal's structure and ground state.", "The gap of an oxide of Zn, Cd, In or tetravalent Sn in r²SCAN is often half the real one."], "caution": "Some of these results are doubtful; see the notes after them.", "structure": {"cell": {"a": 3.311, "c": 25.764}, "sites": [["Zn", "3a", 0, 0, 0], ["In", "3a", 0, 0, 0.2157], ["Ga", "3a", 0, 0, 0.4316], ["O", "3a", 0, 0, 0.0977], ["O", "3a", 0, 0, 0.3553], ["O", "3a", 0, 0, 0.5074], ["O", "3a", 0, 0, 0.9235]], "relaxed_in": "r²SCAN", "starting_structure": "a calculated one from the Materials Project"}, "values": {"stable_charges": null, "transition_levels": null}, "ground_state": {"method": "r²SCAN", "program": "our DFT code", "energy_above_hull_meV_per_atom": 22, "magnetic_order": "none"}, "notes_on_the_results": {"notes": ["VASP then relaxed the perfect cell and eight of the defect's structures in HSE06, on the same lattice. The perfect cell's atoms moved by up to 0.02 Å, which gained 0.02 eV, and the defect's structures were given the same moves beforehand. The valence-band top is the perfect cell's highest level, moved by r²SCAN's step from its k-point to the true top. The gap of 3.03 eV is HSE06's by our DFT code on r²SCAN's structure, plus the 0.02 eV by which relaxing widened it at the cell's k-point.", "With r²SCAN, VASP also ran the states that are stable or nearly so in a larger supercell, of 175 atoms whose images lie 12.8 Å apart, but at a charge of +2, a carrier that was held in the first cell didn't stay localised there. So they all keep the first cell's energies, of which that state's is less sure than usual.", "Its levels in HSE06 aren't settled, since not every run finished soundly.", "Counting from the valence-band top, the study from r²SCAN's energies, in HSE06's gap of 3.01 eV on r²SCAN's structure, has (+2/+1) at 0.45 eV; (+1/0) at 1.18 eV; (0/−1) at 2.49 eV.", "These further numbers aren't settled. By HSE06's own states, at +4, +1, 0, −1 and −2, (+1/0) lies 0.48 eV above the valence-band top, and (0/−1) lies 1.03 eV below the conduction-band bottom.", "This defect has settled charges or levels only in r²SCAN, so no other functional confirms them.", "Across a series of dopants on Ga's site in this crystal, r²SCAN and HSE06 agree on the trend of the levels that both give as values. Among 9 dopants, 36 pairs of those levels have the same charges and lie at least 5% of the gap apart in some functional, and both put 36 of these pairs in the same order. That leaves out any level that one of them doesn't settle, on which they may agree less. On whether a dopant can turn positive, negative, both or neither anywhere in the gap, they agree for 14 of the 14 whose stable charges both give. DD-RSH-CAM has too few of those levels to be compared."]}, "run_times": {"this_property": ["Our DFT code, r²SCAN single point (7 atoms, 121 k-points): 4 s on 4 vCPUs (AMD EPYC).", "Our DFT code, HSE06 single point with band energies (7 atoms, 121 k-points, bands at 3 k-points): 31 s on 16 vCPUs (AMD EPYC).", "Our DFT code, r²SCAN single point with band energies (7 atoms, 432 k-points, bands at 4 k-points): 5 s on 4 vCPUs (AMD EPYC).", "Our DFT code, r²SCAN DFPT Γ-point phonons, permittivity and Born charges with their ground state (7 atoms, 256 k-points, further k-points of its own for the field's response): 15 s on 16 vCPUs (AMD EPYC).", "pydefect, finite-size charge corrections, 53 runs: 2 to 4 s each on 4 vCPUs, summing to 2.1 min.", "Its runs, timed or not, include those on the perfect crystal, and the semilocal search for the defect's structures."]}}